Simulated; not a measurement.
{"formula": "VN2F4", "space_group": "P2/m", "property": "lattice thermal conductivity", "of": {"temperature_K": 300}, "method": {"name": "harmonic phonons by finite displacements in r²SCAN+U+rVV10", "program": "Our DFT code for the forces and phonopy 4.13 for the interpolation, with our own scripts for the force constants and sums", "known_error": "In our tests of r²SCAN, 11 of 136 crystals with a measured structure had an imaginary mode, and in 7 crystals whose lowest mode was at 20i to 73i cm⁻¹, VASP's lay within 9 cm⁻¹ of it."}, "notes": ["Its magnetic state has less symmetry than its space group, as has any distortion that comes with it, which can split modes, and where it makes two kinds of one named point, the softer is listed.", "Wavevectors q are in the reciprocal axes of the conventional cell.", "The remaining notes are on the crystal's structure and ground state.", "In our tests on five chlorides and bromides, the gap in r²SCAN with a U was up to 1.5 eV too narrow. We have tested no fluoride, whose gap may be several eV too narrow.", "r²SCAN+U+rVV10 can choose the wrong magnetic order, or give one to a crystal that really has none.", "A U can give moments to a compound with one d electron that really has none, as it does the metal SrVO₃, and VO₂, whose ions really pair."], "caution": "The crystal's structure or ground state is in some doubt; see the notes after the results.", "structure": {"cell": {"a": 4.605, "b": 3.039, "c": 7.483, "beta": 96.82}, "sites": [["V", "1a", 0, 0, 0], ["N", "2n", 0.3805, 0.5, 0.492], ["F", "2m", 0.3252, 0, 0.1423], ["F", "2n", 0.135, 0.5, 0.8704]], "relaxed_in": "r²SCAN+U+rVV10 (U = 1 eV on V)", "starting_structure": "a calculated one from the Alexandria database"}, "values": {"conductivity_W_per_m_K": null}, "ground_state": {"method": "r²SCAN+U+rVV10", "program": "our DFT code", "energy_above_hull_meV_per_atom": 39, "magnetic_order": "ferromagnetic", "kind_of_order_is_decided_in_this_method": false}, "notes_on_the_results": {"notes": ["No conductivity was calculated, since the Boltzmann equation needs every phonon to be real.", "There are imaginary modes at 4 of the 12 wavevectors that were calculated. The lowest calculated mode is 44i cm⁻¹ at q = (0, 1/2, 1/2). It has 100% of its kinetic energy on N, and moves the atoms mostly along a. N moves furthest. So the crystal would distort at 0 K, unless zero-point motion prevents it. Heat can make such a structure stable, which harmonic phonons can't show.", "The remaining notes are on the crystal's structure and ground state.", "The crystal's relaxation began in space group P-1 with 7 atoms in the primitive cell, and ended within 0.03 Å of the higher symmetry of space group P2/m.", "The magnetic order is undecided, since the lowest states are too close to rank with confidence."]}, "run_times": {"this_property": ["Our DFT code, r²SCAN+U+rVV10 single point, 153 runs (spin-polarised): from 10 s (7 atoms, 256 k-points) to 54 s (28 atoms, 64 k-points) on 16 vCPUs, summing to 62 min.", "Our DFT code, PBEsol+U single point, 4 runs (7 atoms, spin-polarised): from 5 s (36 k-points, light settings) to 10 s (96 k-points) on 4 vCPUs (AMD EPYC), summing to 29 s.", "Our DFT code, PBEsol+U search for the lowest filling of the orbitals, 2 runs (7 atoms, 24 k-points, spin-polarised, light settings): 4 to 7 s each on 4 vCPUs (AMD EPYC).", "Our DFT code, PBEsol+U relaxation, 2 runs (7 atoms, spin-polarised): 11 s (288 k-points, 2 steps) and 31 s (96 k-points, 20 steps) on 16 vCPUs (AMD EPYC).", "Our DFT code, PBEsol+U relaxation (7 atoms, 64 k-points, spin-polarised, 2 steps): 12 s on 4 vCPUs (AMD EPYC).", "Our DFT code, PBEsol+U single point with band energies, 3 runs (7 atoms, 288 k-points, spin-polarised): from 8 s (bands at 60 k-points) to 10 s (bands at 54 k-points) on 16 vCPUs (AMD EPYC), summing to 28 s.", "Our DFT code, PBEsol+U DFPT permittivity and Born charges with their ground state (7 atoms, 120 k-points, further k-points of its own for the field's response, spin-polarised): 21 s on 16 vCPUs (AMD EPYC).", "phonopy, phonon spectrum and thermal properties from given force constants (7 atoms): 3 s on 4 vCPUs (AMD EPYC).", "phonopy, phonon density of states from given force constants (7 atoms): 2 s on 4 vCPUs (AMD EPYC).", "Together these used 17 vCPU-hours."]}}